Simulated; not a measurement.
{"formula": "La4Ni3O10", "space_group": "Cmce", "property": "sound speeds, the Debye temperature, and rough estimates of the thermal conductivity", "method": {"name": "Christoffel's equation for sound, starting from the crystal as relaxed in rev-vdW-DF2", "program": "VASP 6.6.1", "in_general": "The elastic constants, from strained cells in the ground state's own method, give the speeds and the Debye temperature. Cahill's model gives the conductivity of a glass, and Slack's formula a rough one for the crystal, with no scattering calculated and the anharmonicity guessed from Poisson's ratio. In our test on 51 measured crystals, with r²SCAN's elastic constants, Slack's was typically off by a factor of 2.6, either way. The ground state's own program gives the stresses. Our own scripts fit the elastic constants to them, and apply the published formulas.", "caveats": ["The ground state's runs didn't search the filling of the open d or f shell, so a state of lower energy, perhaps with a gap, may have been missed."]}, "values": {"longitudinal_sound_speed_of_a_polycrystal_in_km/s": null, "shear_sound_speed_of_a_polycrystal_in_km/s": null, "Debye_mean_of_the_sound_speeds_in_km/s": null, "highest_sound_speed_in_any_direction_in_km/s": null, "lowest_sound_speed_in_any_direction_in_km/s": null, "acoustic_impedance_of_a_polycrystal_in_MRayl": null, "Debye_temperature_from_the_elastic_constants_in_K": null, "least_lattice_thermal_conductivity_at_300_K_by_Cahill's_model_in_W/(m_K)": null, "lattice_thermal_conductivity_at_300_K_by_Slack's_formula_in_W/(m_K)": null}, "structure": {"cell": {"a": 5.393, "b": 27.729, "c": 5.467}, "sites": [["La", "8f", 0, 0.0673, 0.5], ["La", "8f", 0, 0.1982, 0.4906], ["Ni", "4a", 0, 0, 0], ["Ni", "8f", 0, 0.1391, 0.998], ["O", "8e", 0.25, 0.0072, 0.25], ["O", "8e", 0.25, 0.1337, 0.25], ["O", "8e", 0.25, 0.3553, 0.25], ["O", "8f", 0, 0.0696, 0.9515], ["O", "8f", 0, 0.2159, 0.0327]], "relaxed_in": "rev-vdW-DF2", "starting_structure": "a measured one from the Crystallography Open Database"}, "notes_on_the_results": {"notes": ["Sound, from the elastic constants by VASP's rev-vdW-DF2: not settled, since a strained cell's calculation failed."]}, "run_times": {"this_calculation": ["The learned potential PET-OMat, finite-difference Hessian to precondition DFT's relaxation (34 atoms): 12 s on 4 vCPUs (Intel Xeon).", "VASP, rev-vdW-DF2 relaxation in a fixed cell for the elastic constants, unfinished (34 atoms, 9×9×9 k-mesh, spin-polarised): 5.0 h on 32 vCPUs (AMD EPYC).", "Together these used 160 vCPU-hours."]}}